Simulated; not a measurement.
{"fragment": "F", "formula": "F", "face": "CsCl-type RuSi(110)", "about": "Part of a network of reactions for the thermal atomic layer deposition of RuSi on itself. The slab was cut from the crystal at rev-vdW-DF2's lattice (a = 2.931 Å), and is 6.3 Å thick, with its lowest 50% of atoms held and Ru and Si outermost. In rev-vdW-DF2 it had the lowest surface energy of 8 endings of 5 low-index faces that aren't polar, each in its smallest cell, at chemical potentials midway between those of the film's equilibria with its two neighbouring solids. In rev-vdW-DF2's tests of this slab with Cl, CO and an adatom, a finer k-mesh than the energies' moved an energy of adsorption by up to 0.03 eV (1.5%), a wider cell (where the site was the same) by 0.02 eV (1.1%), and more held layers by 0.04 eV (2.2%), where the percentages are of those energies' mean size. The film is taken to be this form of the crystal, though it may grow in another, or be amorphous.", "method": "Plane-wave PAW DFT. rev-vdW-DF2 made the structures and vibrations, from starts that learned potentials proposed, and r²SCAN+rVV10, optB88-vdW and RPBE are single points on those structures. optB88-vdW is close kin to rev-vdW-DF2, so their agreement shows little, and RPBE has no dispersion, so it binds large fragments too weakly. A star marks what is adsorbed. Each fragment is alone in its cell on a clean face, where a film that grows is crowded and rough. Energies are electronic, with no zero-point energy unless they say so. The slab is Ru32Si32, with its lowest 32 atoms held, in a cell of 0.97 nm² by 22.5 Å, with a dipole correction. Its k-mesh is 2×2 shifted for structures and 3×3 for energies, which are extrapolated from a Gaussian smearing of 0.2 eV. Each energy had a search for lower electronic states. rev-vdW-DF2's also tested for a magnet, and the other methods have spin only where it found one. Free molecules and solids were relaxed in rev-vdW-DF2 too, in cells and meshes of their own, and each method has one cutoff for them and the slab. Atoms count as bonded within 1.22 times the sum of their covalent radii plus 0.1 Å, and hollows of different stacking aren't told apart. Wavenumbers are with the slab held still, so by the reduced mass the stretch of a bond to one of its atoms is too low, by up to about half where that atom is much the lighter.", "search": "The learned potential PET-MAD relaxed 32 starts, which were made by docking it at random sites. Another learned potential relaxed 48 more starts. DFT relaxed 3 of the proposed structures.", "known_errors": ["Against 9 binding energies of H, O and small molecules on Ru, Rh and Ir, derived from measurements, the mean absolute error was 0.33 eV (29% of the mean size) in rev-vdW-DF2, 0.49 (43%) in r²SCAN+rVV10, 0.33 (29%) in optB88-vdW and 0.29 (25%) in RPBE. In rev-vdW-DF2, all of them were too strong. RPBE's error is mostly that of NH₃ and two alkanes, which it binds too weakly or not at all. In rev-vdW-DF2, 7 differences between them of over 0.2 eV (0.61 on average) were 25% off, and 100% had the right sign. So rev-vdW-DF2 missed our pass mark (0.2 eV and 25%, with differences under 50% off and 85% right in sign). Trends between faces are barely tested. No measured case had a halogen, a precursor or a large ligand, or was on Mo or a compound.", "A random 75 early fragments were searched again, about three times as hard and from another seed. In rev-vdW-DF2 that found a state over 0.1 eV lower (3% of a mean formation energy) in 6 of them, by at most 0.8 eV. The larger ones among them had had about 50 to 65 starts on PET-MAD, where later ones have 112."], "adsorption_energy_eV": {"reaction": "F(g) → F*", "unpaired_electrons_in_the_gas": 1, "rev-vdW-DF2": -4.7, "r²SCAN+rVV10": -4.51, "optB88-vdW": -4.8, "RPBE": -4.31, "range": "0.49 eV, 11% of their mean size (0.29 eV without RPBE)", "signs": "agree"}, "formation_energy_eV": {"reaction": "HF(g) → F* + 0.5 H2(g)", "rev-vdW-DF2": -0.81, "r²SCAN+rVV10": -0.84, "optB88-vdW": -1.01, "RPBE": -0.63, "range": "0.38 eV, 46% of their mean size (0.20 eV without RPBE)", "signs": "agree"}, "desorption": {"about": "Whole, by detailed balance with an ideal gas, assuming that every collision sticks with no barrier, on 15 sites a nm². It may react sooner. The adsorbate's atoms vibrate harmonically on a rigid slab, with imaginary modes and those under 50 cm⁻¹ raised to that, which understates the entropy of what is loosely bound.", "°C": [200, 300, 400], "rev-vdW-DF2_zero_point_change_on_adsorbing_eV": 0.05, "free_energy_of_adsorption_at_10_Pa_eV": {"rev-vdW-DF2": [-3.69, -3.49, -3.28], "r²SCAN+rVV10": [-3.5, -3.29, -3.09], "optB88-vdW": [-3.79, -3.58, -3.38], "RPBE": [-3.3, -3.09, -2.89]}, "log10_rate_constant_per_s": {"rev-vdW-DF2": [-35.1, -26.4, -20.4], "r²SCAN+rVV10": [-33.0, -24.7, -18.9], "optB88-vdW": [-36.1, -27.3, -21.1], "RPBE": [-30.9, -23.0, -17.4], "range": [5.2, 4.3, 3.7], "range_without_RPBE": [3.1, 2.6, 2.2]}}, "in_rev-vdW-DF2": {"bonded": "F to 1 Si", "bonds_to_the_slab_Å": {"F1–Si(s)": [1.64]}, "bader_charge_e": -0.87, "work_function_eV": {"clean": 5.14, "with_it": 5.47}, "largest_move_of_a_slab_atom_Å": 0.62, "wavenumbers_cm-1": "116 122 599", "poses_and_their_eV_above_it_on_the_structures_mesh": [["F to 1 Si", 0.0], ["F to 1 Ru", 0.9]], "structure_Å": "F1 0.00 0.00 2.26; Si(s) 0.00 0.00 0.62"}, "run_times": ["a search for a fragment's poses with the learned potential PET-MAD (65 atoms): 47 s on 16 vCPUs (AMD EPYC).", "relaxations with a learned potential, and not DFT (65 atoms): 4 s on one shared H100.", "rev-vdW-DF2 relaxation of a slab, 4 runs (64 to 65 atoms): 22 to 73 s each on 16 vCPUs (AMD EPYC, Intel Xeon).", "rev-vdW-DF2 single point on a slab, with a search for lower electronic states, 3 runs (64 to 65 atoms): 13 to 230 s each on 16 vCPUs (AMD EPYC, Intel Xeon).", "r²SCAN+rVV10 single point on a slab, with a search for lower electronic states, 2 runs (64 to 65 atoms): 57 to 76 s each on 16 vCPUs (AMD EPYC).", "optB88-vdW single point on a slab, with a search for lower electronic states, 2 runs (64 to 65 atoms): 23 to 25 s each on 16 vCPUs (AMD EPYC).", "RPBE single point on a slab, with a search for lower electronic states, 2 runs (64 to 65 atoms): 15 to 57 s each on 16 vCPUs (AMD EPYC, Intel Xeon).", "rev-vdW-DF2 force constants of an adsorbate by finite differences in the DFT code (65 atoms): 181 s on 16 vCPUs (Intel Xeon)."]}